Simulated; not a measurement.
{"formula": "Ag5PS4Cl2", "space_group": "Amm2", "property": "lattice thermal conductivity", "of": {"temperature_K": 300}, "method": {"name": "the phonons' Boltzmann equation with three-phonon, four-phonon and isotope scattering, and wave-like tunnelling between branches, on forces from r²SCAN", "program": "The DFT code, phono3py 4.13 and FourPhonon 1.3, with our own scripts for the force constants", "known_error": "In our tests near 300 K, some in PBEsol, crystals that were too anharmonic for this method or had imaginary modes came out at 0.3 to 4 times the measured value."}, "notes": ["An element's sites are numbered in the order in which the structure lists them.", "Wavevectors q are in the reciprocal axes of the conventional cell. After ≡ comes the shortest equivalent one.", "The remaining notes are on the crystal's structure and ground state.", "r²SCAN puts Cu's and Ag's filled d levels too high, so such a compound's gap is typically 0.6 to 1.1 eV too narrow, and can close."], "caution": "Some of these results are doubtful; see the notes after them.", "structure": {"cell": {"a": 7.419, "b": 11.22, "c": 6.211}, "sites": [["Ag", "2a", 0, 0, 0], ["Ag", "8f", 0.2803, 0.1945, 0.4562], ["P", "2b", 0.5, 0, 0.0547], ["S", "4c", 0.272, 0, 0.2467], ["S", "4e", 0.5, 0.1463, 0.8524], ["Cl", "4d", 0, 0.1698, 0.7053]], "relaxed_in": "r²SCAN", "starting_structure": "a measured one from the Crystallography Open Database"}, "values": {"conductivity_W_per_m_K": null}, "ground_state": {"method": "r²SCAN", "program": "dft", "energy_above_hull_meV_per_atom": 0, "magnetic_order": "none"}, "notes_on_the_results": {"notes": ["The conductivity isn't settled, since at 300 K the calculated widths of its phonons are on average 27.3% of their frequencies, counting none as over 100%, and we trust this perturbation theory only up to 8%. Without four-phonon scattering, whose calculated rates are unsure once they are so high, the mean width would be 11.9%. The fitted force constants give no imaginary phonon.", "The solution itself came to 0.29 W/(m K), as a mean over directions. That and the figures below may be far off, and count as no values. In our tests, crystals that were too anharmonic mostly came out at 0.4 to 0.9 times their measured conductivities, but CuI at 4 times. The force constants were fitted to the forces in 118 randomly displaced supercells, with Born charges found by perturbation theory with r²SCAN.", "By direction, the solution came to 0.30 W/(m K) along a, 0.32 along b and 0.25 along c.", "The heat capacity is 1.77 MJ/(m³ K). In displacements as large as classical thermal motion's, the cubic forces are 24% of the harmonic ones. The strongest bonds set that figure, which says little of a loosely held atom. Over all the modes, most of which carry little heat, the phonons' widths are on average 27.3% of their frequencies, and would be 11.9% without four-phonon scattering. Four-phonon collisions make 43% of the scattering of those that carry the heat.", "Half of the heat is carried by phonons below 65 cm⁻¹, and nine tenths below 392, in a spectrum that reaches 525 and whose widest gap runs from 292 to 389. Half is carried by free paths of over 0.41 nm, in modes that hold 4.4% of the heat capacity. Half is carried by phonons that are faster than 1.1 km/s, and half by those that live longer than 0.43 ps. These medians follow whichever modes still carry the heat, so more scattering can raise them.", "By frequency, in steps of 50 cm⁻¹ from zero, the shares of the heat are 40, 20, 13, 13, 3, 1, 0, 0, 0 and 5%, with 5% above 500. By branch, counted from the lowest at each wavevector, the first 6 carry 14, 13, 1, 2, 3 and 2%, and the other 30 together 66%.", "These are the 8 modes with the largest shares of the heat on this mesh of 810 wavevectors, each with its number of equivalent wavevectors, its frequency, speed and lifetime, and their joint share: branch 1 at q = (0, 0, 1/9), ×2, 8 cm⁻¹, 1.3 km/s, 15 ps, 2.7%; branch 1 at q = (1/9, 0, 1/9), ×4, 9 cm⁻¹, 1.2 km/s, 8.6 ps, 2.1%; branch 2 at q = (0, 1/5, 0), ×2, 10 cm⁻¹, 1.6 km/s, 7.5 ps, 2.0%; branch 2 at q = (1/9, 1/5, 0), ×4, 13 cm⁻¹, 1.5 km/s, 4.3 ps, 1.7%; branch 2 at q = (1/9, 0, 0), ×2, 8 cm⁻¹, 1.6 km/s, 7.4 ps, 1.7%; branch 1 at q = (1/9, 1/5, 1/9), ×8, 11 cm⁻¹, 1.1 km/s, 4.2 ps, 1.5%; branch 1 at q = (1/9, 1/5, 0), ×4, 11 cm⁻¹, 1.5 km/s, 3.4 ps, 1.2%; branch 2 at q = (0, 1/5, 1/9), ×4, 11 cm⁻¹, 1.4 km/s, 3.5 ps, 1.2%. The modes nearest Γ also stand for the longer waves that the mesh misses, so their shares, and those of the lowest frequencies, depend on the mesh. The four-phonon rates are sampled at random, so the lifetime and share of a mode that is scattered mostly that way can be far off.", "It would be 35% higher without four-phonon scattering, the same with one isotope of each element, and the same by relaxation times. Tunnelling between modes gives 76% of it, or 0.22 W/(m K), which is left out of the shares of the heat above. In grains of 100 nm, whose walls scatter every phonon, it is 0.29 W/(m K), or 100% as much. That includes 0.22 W/(m K) of tunnelling, which was calculated again with the walls' scattering added to the modes' widths. Of the heat in those grains, tunnelling aside, half is carried below 66 cm⁻¹ and nine tenths below 485, and the lowest three branches carry 26%. With tunnelling, the conductivity within such a grain is 0.30 W/(m K) along a, 0.32 along b and 0.25 along c. Tunnelling isn't calculated again for the mean values without four-phonon scattering and with one isotope of each element, but is held at 0.22 W/(m K).", "By the fitted force constants, the lowest optical mode at Γ is 21 cm⁻¹, with 92% of its kinetic energy on Ag (87% on Ag2); and the lowest mode of the waves that double the cell, at the zone-boundary point q = (0, 0, 1) ≡ (0, 1, 0), is 14 cm⁻¹, with 99% of its kinetic energy on Ag (99% on Ag2). Under 40 cm⁻¹ the fit can be off by tens of cm⁻¹, and can hide a weak instability. A mode can be low because its atoms are heavy, so these shares needn't show which atom is held most loosely.", "At 300 K its phonons are strongly damped. Heat then also shifts their frequencies, which is left out, and can change the value by a third or more.", "A separate calculation of its harmonic spectrum, by frozen waves, found no imaginary mode at its own wavevectors."]}, "run_times": {"this_property": ["Drawing of randomly displaced supercells: 2 s on 4 vCPUs (AMD EPYC).", "r²SCAN single point, 102 runs: from 8 s (48 atoms, 6 k-points) to 33 s (60 atoms, 18 k-points) on 16 vCPUs, summing to 23 min.", "r²SCAN single point, 20 runs (36 atoms): from 22 s (2×2×2 k-mesh) to 32 s (9 k-points) on 4 vCPUs (AMD EPYC), summing to 8.6 min.", "r²SCAN DFPT permittivity and Born charges with their ground state (12 atoms, 72 k-points, further k-points of its own for the field's response): 28 s on 16 vCPUs (AMD EPYC).", "phono3py and FourPhonon, phonon Boltzmann transport with three-phonon scattering and randomly sampled four-phonon processes, after a fit of force constants to given forces (12 atoms, 810 three-phonon q-points): 6.6 min on 16 vCPUs (AMD EPYC).", "Together these used 8.7 vCPU-hours."]}}